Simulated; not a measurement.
{"formula": "Ni2PdZn4", "space_group": "I4/mmm", "property": "plasma frequency and Fermi velocity", "method": {"name": "r²SCAN", "program": "The DFT code and BoltzTraP2 26.3.1", "known_error": "In our tests on 28 metals, its plasma frequencies missed the measured ones by 13% in the median and were mostly too high, most of all in the magnets Fe and FeSn, at 1.7 and 2.6 times the measured."}, "notes": ["BoltzTraP2 interpolated the bands from 1269 irreducible k-points. The sums over the Fermi surface are at 300 K, without spin–orbit coupling. The plasma frequency is Drude's, unscreened. All electrons are taken to have one mean free path λ, which isn't calculated. Correlations that make electrons heavier are left out."], "values": {"plasma_frequency_eV": 4.63, "rms_fermi_velocity_1e5_m_per_s": 5.61, "resistivity_times_mean_free_path_1e-16_ohm_m2": 14.5, "lowest_plasma_frequency_eV": 4.16, "highest_plasma_frequency_eV": 4.85, "resistivity_times_mean_free_path_along_best_axis_1e-16_ohm_m2": 13.2, "resistivity_times_mean_free_path_along_worst_axis_1e-16_ohm_m2": 17.8}, "structure": {"cell": {"a": 5.938, "c": 5.458}, "sites": [["Ni", "4c", 0, 0.5, 0], ["Pd", "2a", 0, 0, 0], ["Zn", "8f", 0.25, 0.25, 0.25]], "relaxed_in": "r²SCAN", "starting_structure": "a calculated one from the Alexandria database"}, "ground_state": {"method": "r²SCAN", "program": "dft", "energy_above_hull_meV_per_atom": 75, "magnetic_order": "none"}, "notes_on_the_results": {"notes": ["The plasma frequency is 4.85 eV in the ab plane and 4.16 along c, with a root mean square of 4.63. On their own k-mesh, these sums have 0.36 states per eV and atom at the Fermi level.", "The resistivity times λ is 13.2 × 10⁻¹⁶ Ω m² in the ab plane and 17.8 along c, with a harmonic mean of 14.5."]}, "run_times": {"this_property": ["r²SCAN single point with band energies, 2 runs (7 atoms, 8×8×8 k-mesh): 13 s (bands at 75 k-points) and 23 s (bands at 196 k-points) on 4 vCPUs.", "r²SCAN single point with band energies, 5 runs (7 atoms, 8×8×8 k-mesh): from 7 s (bands at 480 k-points) to 12 s (bands at 320 k-points) on 16 vCPUs (AMD EPYC), summing to 48 s.", "BoltzTraP2, band interpolation and Boltzmann transport, 4 runs (7 atoms, 5 bands): from 12 s (75 irreducible k-points) to 26 s (1,269 irreducible k-points) on 4 vCPUs (AMD EPYC), summing to 68 s.", "Together these used 20 vCPU-minutes."]}}